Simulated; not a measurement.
{"formula": "Mo2O2(PO4)(P2O7)", "space_group": "P-1", "property": "effective masses", "method": {"name": "r²SCAN+U without spin–orbit coupling or phonons, as the bare bands' conductivity masses, averaged over each edge's carriers at 300 K", "program": "The DFT code and BoltzTraP2 26.3.1"}, "notes": ["A carrier's mass is the harmonic mean over directions.", "The distance to the next band is the least at one k-point, among the states within 0.1 eV of the edge.", "A density-of-states mass is that of one band with both spins which would hold as many carriers.", "The moments are held in their order, which a real crystal may have lost at 300 K. Another order, even of nearly the same energy, can halve or double a heavy mass.", "Values are capped at 50 mₑ. A heavier mass is only rough, and the interpolation's noise can make it far too light.", "These masses can depend strongly on the U, and with the same U two codes differed by a quarter in one of our tests. Real carriers in such a crystal may hop as small polarons, which are left out.", "Coordinates of k are in the reciprocal axes of the conventional cell.", "The remaining notes are on the crystal's structure and ground state.", "The gap in r²SCAN+U may be too narrow, but a U on Mo or W can also open a gap in a crystal that is really a metal.", "r²SCAN+U can choose the wrong magnetic order, or give one to a crystal that really has none.", "A U can give moments to a compound with one d electron that really has none, as it does the metal SrVO₃, and VO₂, whose ions really pair."], "caution": "Some of these results are doubtful; see the notes after them.", "values": {"electron_mass_mₑ": 6.8, "electron_masses_by_direction_mₑ": {"along a": 2.6, "at 7° from c": 21, "at 6° from the normal to the ac plane": "over 50"}, "electron_density_of_states_mass_mₑ": 9.8, "effective_density_of_conduction_states_at_300_K_per_cm3": 7.7e+20, "conduction_bottom_at": "near k = (0.3, 0.12, 0.38)", "distance_to_the_next_conduction_band_of_its_spin_eV": 0.02, "distance_to_the_conduction_bottom_of_the_other_spin_eV": 0.02, "hole_mass_mₑ": 4.2, "hole_masses_by_direction_mₑ": {"along a": 1.4, "at 6° from the normal to the ac plane": "over 50", "at 2° from the normal to the ab plane": "over 50"}, "hole_density_of_states_mass_mₑ": 4.9, "effective_density_of_valence_states_at_300_K_per_cm3": 2.7e+20, "valence_top_at": "zone-boundary point k = (0, 0.5, 0.5)", "distance_to_the_next_valence_band_of_its_spin_eV": 0.05, "distance_to_the_valence_top_of_the_other_spin_eV": 1.41}, "structure": {"cell": {"a": 6.343, "b": 6.905, "c": 12.435, "alpha": 81.47, "beta": 87.13, "gamma": 76.01}, "sites": [["Mo", "2i", 0.1939, 0.1721, 0.128], ["Mo", "2i", 0.2411, 0.1864, 0.6212], ["P", "2i", 0.1345, 0.3778, 0.3543], ["P", "2i", 0.2621, 0.9914, 0.8786], ["P", "2i", 0.2769, 0.7446, 0.3141], ["O", "2i", 0.0787, 0.8109, 0.3856], ["O", "2i", 0.0949, 0.5038, 0.6383], ["O", "2i", 0.105, 0.8526, 0.8756], ["O", "2i", 0.1413, 0.4178, 0.0832], ["O", "2i", 0.1614, 0.2131, 0.2783], ["O", "2i", 0.2193, 0.1679, 0.7892], ["O", "2i", 0.2413, 0.2767, 0.46], ["O", "2i", 0.2365, 0.0669, 0.9895], ["O", "2i", 0.2696, 0.8669, 0.2021], ["O", "2i", 0.282, 0.5195, 0.2936], ["O", "2i", 0.3296, 0.9389, 0.6251], ["O", "2i", 0.479, 0.7299, 0.377], ["O", "2i", 0.4925, 0.8546, 0.8717]], "relaxed_in": "r²SCAN+U (U = 2.7 eV on Mo)", "starting_structure": "a calculated one from the Alexandria database"}, "ground_state": {"method": "r²SCAN+U", "program": "dft", "energy_above_hull_meV_per_atom": 0, "magnetic_order": "ferromagnetic", "kind_of_order_is_decided_in_this_method": false}, "notes_on_the_results": {"notes": ["Electrons, whose edge lies at a point near k = (0.3, 0.12, 0.38): 2.57 mₑ along a, 21.0 at 7° from c and 260 at 6° from the normal to the ac plane, with a harmonic mean of 6.81. Their density-of-states mass, that of one band with both spins which would hold as many carriers as all their valleys do, is 9.82 mₑ. At the edge's own wavevector, the next band of its spin lies 0.38 eV higher. Among the states within 0.1 eV of the edge, that vertical distance falls to about 0.02 eV. The other spin's edge lies about 0.02 eV higher.", "Holes, whose edge lies at the zone-boundary point k = (0, 0.5, 0.5): 1.43 mₑ along a, 160 at 6° from the normal to the ac plane and 650 at 2° from the normal to the ab plane, with a harmonic mean of 4.24. Their density-of-states mass, that of one band with both spins which would hold as many carriers as all their valleys do, is 4.88 mₑ. At the edge's own wavevector, the next band of its spin lies 0.08 eV lower. Among the states within 0.1 eV of the edge, that vertical distance falls to about 0.05 eV. The other spin's edge lies about 1.41 eV lower.", "The remaining notes are on the crystal's structure and ground state.", "The magnetic order is undecided, since the lowest states are too close to rank with confidence.", "The gap depends on the order: in r²SCAN+U and on the same k-points, another state, with opposed spins and no net moment, has a gap that is 0.15 eV wider."], "on_the_method": {"known_error": "We have no test on magnets or on bands as narrow as its electrons' and holes', whose masses depend strongly on the functional and the U, and whose real carriers often hop as small polarons."}}, "run_times": {"this_property": ["r²SCAN+U single point with band energies, 6 runs (36 atoms, 90 k-points, spin-polarised): from 45 s (bands at 2 k-points) to 2.7 min (bands at 320 k-points) on 16 vCPUs (AMD EPYC), summing to 13 min.", "BoltzTraP2, band interpolation and Boltzmann transport (36 atoms, 6 bands, 576 irreducible k-points): 5 s on 4 vCPUs (Intel Xeon).", "Together these used 3.4 vCPU-hours."]}}